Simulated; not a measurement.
{"formula": "InN", "space_group": "P6_3mc", "property": "a dopant's or impurity's charge states, levels and formation energy", "of": {"defect": "Mo on In's site"}, "series": ["Guests on In's site in InN (P6_3mc)", "Mo on In's site in different crystals"], "results": {"r²SCAN": {"method": {"name": "r²SCAN supercell at one k-point, searched from several starting structures in PBEsol, corrected for its size, and set against HSE06's band edges, with the energies of the states that are stable or nearly so from a larger supercell of 140 atoms at four k-points", "program": "VASP 6.6.1 for the supercells and the alignment of the band edges, and our DFT code for the host's permittivities, gap in HSE06 and competing phases, with our own scripts for the search, the relaxations and the size correction", "known_error": "As it's run here, against 33 measured levels of 4d and 5d metals on a site (21 in Si or Ge), this method was 0.18 eV off on average, or 14% of the gap (35% at worst), and mostly too high, where guessing mid-gap is 26% off. Any that it didn't find in the gap (5) count as at its edge. That passed our mark. For impurities of all sorts it missed our pass mark in Ge, since it lacked over a fifth of the levels and it often mistook the change from one guest to another: 29 levels were 24% of the gap off on average, and mostly too high. The tests of the method as it's run here weren't blind: the calculation, and our rules for which values count, were refined after results on those cases had been seen, though nothing was fitted to them. Formation energies were checked only for 8 interstitial 3d metals in Si, and were 0.43 eV (16%) from measured ones on average, and mostly too low.", "formation_energies": "They are VASP's, all lowered by 0.02 eV, which is our DFT code's difference from it on single points at a charge of +3, each with its own elements. That is because VASP's PAW files here are lighter."}, "values": {"host_band_gap_in_HSE06_eV": 0.68, "stable_charges": [3, 2, 1, 0], "further_charges_may_be_stable": true, "transition_levels": [{"charges": "+3/+2", "rests_on": "a hydrogen-like model with r²SCAN's band mass", "above_valence_band_eV": 0.63, "below_conduction_band_eV": 0.05, "kind": "shallow donor"}, {"charges": "+2/+1", "rests_on": "a hydrogen-like model with r²SCAN's band mass", "above_valence_band_eV": 0.66, "below_conduction_band_eV": 0.02, "kind": "shallow donor"}, {"charges": "+1/0", "rests_on": "a hydrogen-like model with r²SCAN's band mass", "above_valence_band_eV": 0.67, "below_conduction_band_eV": 0.01, "kind": "shallow donor"}], "formation_energy_with_fermi_level_at_valence_band_top_eV": {"+3": -2.98, "+2": -2.35, "+1": -1.7, "0": -1.02}, "formation_energy_with_fermi_level_in_mid_gap_eV": -1.97, "growth_for_these_energies": {"chemical_potentials_from_elements_at_0_K_eV": {"Mo": -1.09, "In": 0.0}, "in_equilibrium_with": ["elemental In", "solid Mo₅N₆ (structure from our own calculations)"]}}, "bader_charges": {"method": "Bader's partition of r²SCAN's density in our DFT code, on VASP's structures and spins, in units of e. They are usually much smaller than formal charges.", "by_the_cell's_charge": {"+3": {"guest": 2.27, "atom_that_it_replaces": 1.55, "nearest_neighbours": [{"element": "N", "count": 4, "mean_charge": -1.43, "in_the_perfect_crystal": -1.55}]}}}, "second_code": {"method": "Our DFT code repeated the stable states in r²SCAN as single points on VASP's structures and spins, with its own PAW files and its own energies of the elements. It then searched each for a lower electronic state, with the spin free and the atoms held. The structures, the band edges, any change in a larger supercell and any hydrogen-like estimate are taken from the first calculation, so those aren't checked.", "formation_energy_from_the_elements_in_mid_gap": {"VASP_eV": -3.04, "dft_eV": -3.06, "difference_as_percent": -0.6}, "search_by_charge": {"+3": "It found no state more than 0.05 eV lower."}}}, "HSE06": {"method": {"name": "HSE06 supercell at one k-point, with the atoms relaxed from where r²SCAN left them after a search in PBEsol, and corrected for its size, with r²SCAN's changes of energy in a larger supercell of 140 atoms at four k-points", "program": "Our DFT code, after the semilocal runs in VASP 6.6.1, with our own scripts for the search, the relaxations and the size correction", "known_error": "As it's run here, against 33 measured levels of 4d and 5d metals on a site (21 in Si or Ge), this method was 0.12 eV off on average, or 10% of the gap (32% at worst), and mostly too high, where guessing mid-gap is 26% off. Any that it didn't find in the gap (6) count as at its edge. That passed our mark. For impurities of all sorts it missed our pass mark in Ge, since it lacked over a fifth of the levels and it often mistook the change from one guest to another: 30 levels were 24% of the gap off on average, and mostly too high. The tests of the method as it's run here weren't blind: the calculation, and our rules for which values count, were refined after results on those cases had been seen, though nothing was fitted to them."}, "values": {"host_band_gap_eV": 0.68, "stable_charges": [3, 2, 1, 0], "further_charges_may_be_stable": true, "transition_levels": [{"charges": "+3/+2", "rests_on": "a hydrogen-like model with r²SCAN's band mass", "above_valence_band_eV": 0.63, "below_conduction_band_eV": 0.05, "kind": "shallow donor"}, {"charges": "+2/+1", "rests_on": "a hydrogen-like model with r²SCAN's band mass", "above_valence_band_eV": 0.66, "below_conduction_band_eV": 0.02, "kind": "shallow donor"}, {"charges": "+1/0", "rests_on": "a hydrogen-like model with r²SCAN's band mass", "above_valence_band_eV": 0.68, "below_conduction_band_eV": 0.0, "kind": "shallow donor"}]}}, "DD-RSH-CAM": {"method": {"name": "DD-RSH-CAM supercell at one k-point, with the atoms relaxed from where r²SCAN left them after a search in PBEsol, and corrected for its size, with r²SCAN's changes of energy in a larger supercell of 140 atoms at four k-points", "program": "Our DFT code, after the semilocal runs in VASP 6.6.1, with our own scripts for the search, the relaxations and the size correction", "known_error": "As it's run here, against 31 measured levels of 4d and 5d metals on a site (21 in Si or Ge), this method was 0.17 eV off on average, or 13% of the gap (32% at worst), and mostly too high, where guessing mid-gap is 25% off. Any that it didn't find in the gap (6) count as at its edge. That passed our mark. It gave no value for 2 more. For impurities of all sorts it missed our pass mark in Ge, since it lacked over a fifth of the levels and it often mistook the change from one guest to another: 30 levels were 23% of the gap off on average, and mostly too high. The tests of the method as it's run here weren't blind: the calculation, and our rules for which values count, were refined after results on those cases had been seen, though nothing was fitted to them."}, "values": {"host_band_gap_eV": 0.68, "stable_charges": [3, 2, 1, 0], "further_charges_may_be_stable": true, "transition_levels": [{"charges": "+3/+2", "rests_on": "a hydrogen-like model with r²SCAN's band mass", "above_valence_band_eV": 0.63, "below_conduction_band_eV": 0.05, "kind": "shallow donor"}, {"charges": "+2/+1", "rests_on": "a hydrogen-like model with r²SCAN's band mass", "above_valence_band_eV": 0.66, "below_conduction_band_eV": 0.02, "kind": "shallow donor"}, {"charges": "+1/0", "rests_on": "a hydrogen-like model with r²SCAN's band mass", "above_valence_band_eV": 0.68, "below_conduction_band_eV": 0.0, "kind": "shallow donor"}]}}}, "agreement": "The functionals r²SCAN, HSE06 and DD-RSH-CAM agree that this defect can turn positive (a donor level), and that it is stable at a charge of +3, +2, +1 and 0. A level counts here however deep it is, and needn't dope the crystal. Further charges may be stable in each. Of the levels that can be compared, (+1/0) differs most: r²SCAN, HSE06 and DD-RSH-CAM make it shallow by the same hydrogen-like model, and differ by 1% of the gap. These results aren't independent: the hybrids start from r²SCAN's structures and spins, or from each other's, and try no other charge, and r²SCAN takes HSE06's band edges.", "formation_energy_from_the_elements_in_mid_gap": {"about": "The guest comes from its element at 0 K, and any atom that it replaces returns to its own, so no compound limits their chemical potentials. The Fermi level is in the middle of HSE06's gap, and each method has its own lowest charge there. The elements have r²SCAN's structures and magnetic orders in each method, but for weak moments and moves worth under 0.05 eV, and any change that r²SCAN found in a larger supercell is added in each. Unless it's noted otherwise, the r²SCAN and rev-vdW-DF2 values are VASP's, shifted by our DFT code's difference from it on single points in r²SCAN. The HSE06 value comes from the same code and supercells as its levels, with no dispersion forces. The rev-vdW-DF2 value comes from single points in VASP on r²SCAN's structures and spins, at each charge within 0.5 eV of the lowest in r²SCAN. HSE06's and rev-vdW-DF2's formation energies haven't been checked against measurements. HSE06's value rests on elemental Mo, and a hybrid is poorly suited to a metal with partly filled d bands.", "r²SCAN": {"program": "VASP, shifted towards our DFT code", "charge": 3, "energy_eV": -3.06}, "HSE06": {"program": "our DFT code", "charge": 3, "energy_eV": -2.84, "by_charge_with_fermi_level_at_valence_band_top_eV": {"+3": -3.86}}, "rev-vdW-DF2": {"program": "VASP, shifted towards our DFT code", "charge": 3, "energy_eV": -3.03}, "agreement": {"on_the_sign": "they agree", "spread_eV": 0.22, "spread_as_percent_of_the_mean_size": 7}}, "explaining_quantities": {"about": "These are for the first supercell, and the charges that came out stable, except those whose energy is only an estimate. Each functional relaxes from the last one's structure, and stops once it's predicted to gain under 8 meV more (16 in r²SCAN, after its first step), so distances may be a few hundredths of an Å off its own minimum, or still the last one's. One k-point can split bonds that should be equal, by as much as 6% for a soft centre in a narrow gap, and so a splitting of that size doesn't show a real distortion. A guest's move off its site may be false too. Orbitals are Kohn–Sham ones at the supercell's one k-point, which misses the band edges, and count from that functional's own valence-band top with no correction for the cell's charge, so they aren't transition levels. The nearest atoms needn't all be bonded.", "host_band_edges_on_r²SCAN's_structure_with_the_mean_potentials_aligned": {"r²SCAN": {"valence_band_top_eV": 0.0, "conduction_band_bottom_eV": 0.08}, "HSE06": {"valence_band_top_eV": -0.49, "conduction_band_bottom_eV": 0.19}}, "host_static_permittivity_in_HSE06_principal_values": [12.0, 12.0, 13.5], "r²SCAN": {"moments_and_shares": "within VASP's atomic spheres", "nearest_atoms_of_the_replaced_atom_Å": {"N": [2.16, 2.16, 2.16, 2.17]}, "by_charge": {"+3": {"nearest_atoms_Å": {"N": [1.88, 1.9, 1.89, 1.91]}, "guest_off_its_site_Å": 0.01, "largest_move_of_a_host_atom_Å": 0.29, "the_cell's_moment_μB": 0, "highest_filled_orbital": {"eV": -0.23, "percent_on_the_guest": 0}, "lowest_empty_orbital": {"eV": 1.14, "percent_on_the_guest": 8}}}}, "HSE06": {"moments_and_shares": "Hirshfeld's and Voronoi's, in our DFT code", "nearest_atoms_of_the_replaced_atom_Å": {"N": [2.16, 2.16, 2.16, 2.17]}, "by_charge": {"+3": {"nearest_atoms_Å": {"N": [1.86, 1.88, 1.88, 1.89]}, "guest_off_its_site_Å": 0.01, "largest_move_of_a_host_atom_Å": 0.31, "the_cell's_moment_μB": 0, "highest_filled_orbital": {"eV": -0.28, "percent_on_the_guest": 0}, "lowest_empty_orbital": {"eV": 1.77, "percent_on_the_guest": 3}}}}, "DD-RSH-CAM": {"moments_and_shares": "Hirshfeld's and Voronoi's, in our DFT code", "nearest_atoms_of_the_replaced_atom_Å": {"N": [2.16, 2.16, 2.16, 2.17]}, "by_charge": {"+3": {"nearest_atoms_Å": {"N": [1.85, 1.87, 1.87, 1.88]}, "guest_off_its_site_Å": 0.01, "largest_move_of_a_host_atom_Å": 0.32, "the_cell's_moment_μB": 0, "highest_filled_orbital": {"eV": -0.29, "percent_on_the_guest": 0}, "lowest_empty_orbital": {"eV": 1.94, "percent_on_the_guest": 3}}}}}, "structure": {"host": {"relaxed_in": "r²SCAN", "relaxed_by": "our DFT code", "cell": {"a": 3.547, "c": 5.722}, "sites": [["In", "2b", "1/3", "2/3", 0], ["N", "2b", "1/3", "2/3", 0.3794]], "starting_structure": "a measured one from the Crystallography Open Database"}, "defect_in_r²SCAN": {"supercell_vectors_Å": [[10.642, 0.0, 0.0], [5.321, 9.217, 0.0], [0.0, 0.0, 11.444]], "the_16_nearest_atoms_from_the_guest_by_charge_Å": {"+3": [["N", 0.0, 0.0, 1.88], ["N", 1.56, -0.88, -0.6], ["N", 0.01, 1.79, -0.61], ["N", -1.57, -0.9, -0.6], ["In", 1.83, -1.06, 2.86], ["In", 0.0, 2.11, 2.86], ["In", 1.76, -1.02, -2.92], ["In", 0.0, 2.03, -2.92], ["In", -1.83, -1.06, 2.86], ["In", -1.77, -1.02, -2.91], ["N", 0.0, -0.01, -3.56], ["In", -3.58, 0.04, 0.01], ["In", -1.75, -3.12, 0.01], ["In", 3.59, 0.04, 0.01], ["In", 1.83, 3.09, 0.01], ["In", -1.82, 3.09, 0.01]]}}}, "notes": {"on all the methods": ["Charges from +3 to +1 were calculated, in a supercell of 72 atoms whose images lie 10.6 Å apart. There, at one mean-value k-point, away from Γ, VASP relaxed 14 defect structures with PBEsol, and then, with r²SCAN, the best at each charge that the defect held. A relaxation stops, often at its first step in the second functional, once it is predicted to gain under 4 meV more in the first or 8 meV in the second (16 after its first step), and that gain is counted. One that runs out of steps may have up to 50 meV left. The size correction (after Kumagai and Oba) uses a static permittivity of 12.0 to 13.5 by axis, from our DFT code's perturbation theory with HSE06. That permittivity may not be converged. Of the structures in PBEsol, 4 began from random distortions, at a charge of +3. Where PBEsol left other forms near the best there, the lowest few were relaxed in r²SCAN too. That stage found no clearly lower state that is counted.", "With so narrow a gap in r²SCAN the bands are far from parabolic, so the band mass is rough, and so is a shallow level's depth.", "Only the nearest neighbours are listed, so longer bonds may be left out.", "Every value leaves out spin–orbit coupling.", "The host was relaxed with its symmetry kept. On a coarser k-mesh that both codes took, VASP's gap with the supercell's PAW files differs from our DFT code's in HSE06 by −0.010 eV (−1.4%), and in DD-RSH-CAM by +0.002 eV (+0.3%).", "DD-RSH-CAM's share of exact exchange comes from the electronic permittivity in HSE06, since r²SCAN nearly closes the gap, and wasn't made self-consistent. Fitted to the screening in the random-phase approximation on r²SCAN's bands, its inverse range is 1.35 Å⁻¹.", "The search can still miss a lower structure. In 91 settled defects of a random sample, twelve further random starting structures at each charge that they held lowered the least energy at some Fermi level by over 0.1 eV in 11, in r²SCAN's first supercell. The median of those falls was 0.4 eV (17% of the gap), and the largest 1.9 eV. Counting unstable charges too, 27 of 424 states fell by over 0.1 eV. This record's values include no such further random structures.", "To scale any error here, 0.1 eV is 15% of this crystal's gap in HSE06. The tests and other runs of ours that the methods' notes cite mostly used earlier builds of the programs."], "on r²SCAN": ["Its formation energy is below zero at every Fermi level, so either the crystal takes up this defect in bulk, or a competing phase that would limit it isn't listed.", "Aligned by the mean electrostatic potential, HSE06's valence-band top lies 0.49 eV below r²SCAN's, and its conduction-band bottom 0.11 eV above r²SCAN's, whose gap is 0.08 eV with the supercell's settings. Unless it is said below, a deep level stays put while those edges move, so its depth changes by that edge's shift.", "With r²SCAN, VASP also relaxed the states that are stable or nearly so in a larger supercell, of 140 atoms whose images lie 13.6 Å apart, and corrected them likewise. That changed their energies by −0.11 eV at +3. In that cell they and the perfect crystal were last relaxed with four k-points in place of one, which by itself changed their energies by up to 0.02 eV. The results include those changes, while the structures are the first cell's. Any other charge takes the change of the nearest one that was repeated. Counting from the valence-band top, the first cell alone gave (+3/+2) shallow, about 0.048 eV from the conduction-band bottom by a hydrogen-like model; (+2/+1) shallow, about 0.021 eV from the conduction-band bottom by a hydrogen-like model; (+1/0) shallow, under 0.01 eV from the conduction-band bottom by a hydrogen-like model. A still larger cell might move the formation energy by up to as much again, either way.", "The level (+3/+2) is shallow: no deeper state of its electron was found by a search that began in PBEsol, and a hydrogen-like model with a calculated band mass of 0.062 free-electron masses binds it by roughly 0.048 eV. The level (+2/+1) is shallow: no deeper state of its electron was found by a search that began in PBEsol, and a hydrogen-like model with a calculated band mass of 0.062 free-electron masses binds it by roughly 0.021 eV. The level (+1/0) is shallow: no supercell had that charge, and a hydrogen-like model with a calculated band mass of 0.062 free-electron masses binds it by under 0.01 eV.", "At a charge of +3, it has 4 N at 1.88 to 1.91 Å, where In had 4 N at 2.16 Å.", "By these energies the crystal can't form from N₂ at 1000 K and 1 bar (−1.03 eV for N), so the growth that needs the least of that gas is taken, whether or not it is the best.", "Where Mo has a partly filled d or f shell, its levels are less sure, since r²SCAN misplaces such a shell. No run was made at a charge of 0, so a deeper state there isn't ruled out. No run was made at a negative charge, since the search stops where PBEsol shows no level of the defect's own for more electrons, so such a state isn't ruled out.", "The chemical potentials rest on energies at 0 K in r²SCAN, by our DFT code, of the elements, the host and any competing phases, each relaxed within its symmetry and searched for lower magnetic states in small cells. Those phases were picked from lists of known and predicted crystals by earlier calculations and learned potentials' estimates, so one may have been missed. Unmeasured cells that seem to be only the host with a little of the guest weren't counted.", "The potentials depend on a compound of which our lists have no measured structure. If it isn't really so stable, the defect would usually cost less."], "on HSE06": ["Our DFT code then relaxed the perfect cell and two of the defect's structures in HSE06, on the same lattice. The perfect cell's atoms hardly moved. The valence-band top and the gap of 0.68 eV are HSE06's by our DFT code for the crystal's own cell, whose atoms were relaxed likewise, but on a k-mesh and with its symmetry kept. That hardly changed the gap.", "At each structure's end our DFT code searched for a lower electronic state, with the net spin free. The atoms were held in that search, so it can miss a state that is lower only once they have moved. For the states that count it found none more than 0.03 eV lower.", "With r²SCAN, VASP also relaxed the states that are stable or nearly so in a larger supercell, of 140 atoms whose images lie 13.6 Å apart, and corrected them likewise. That changed their energies by −0.11 eV at +3. In that cell they and the perfect crystal were last relaxed with four k-points in place of one, which by itself changed their energies by up to 0.02 eV. HSE06 wasn't run in that cell, and its energies at those charges are given the same changes. Any other charge takes the change of the nearest one that was repeated.", "As the Fermi level rises through the gap, the defect's charge goes from +3 to +2, then +1, then 0. (+3/+2) is shallow: no deeper state of its electron was found, and a hydrogen-like model with a calculated band mass of 0.062 free-electron masses binds it by roughly 0.048 eV. (+2/+1) is shallow: no deeper state of its electron was found, and a hydrogen-like model with a calculated band mass of 0.062 free-electron masses binds it by roughly 0.021 eV. (+1/0) is shallow: no supercell had that charge, and a hydrogen-like model with a calculated band mass of 0.062 free-electron masses binds it by under 0.01 eV. No negative state was found to be stable in the gap.", "Counting from the valence-band top, the study from r²SCAN's energies, in the same gap, has (+3/+2) shallow, about 0.048 eV from the conduction-band bottom by a hydrogen-like model; (+2/+1) shallow, about 0.021 eV from the conduction-band bottom by a hydrogen-like model; (+1/0) shallow, under 0.01 eV from the conduction-band bottom by a hydrogen-like model.", "At a charge of +3, it has 4 N at 1.86 to 1.89 Å, where In had 4 N at 2.16 Å.", "In HSE06 some of the charge is in a band at a charge of +2, so that state is left out.", "The defect's own relaxation in HSE06 gained 0.02 eV at +3.", "Where Mo has a partly filled d or f shell, its levels are less sure, since its starting structures and spins come from semilocal functionals, and a hybrid too can misplace such a shell. No run was made at a charge of 0, so a deeper state there isn't ruled out. No run was made at a negative charge, since the search stops where PBEsol shows no level of the defect's own for more electrons, so such a state isn't ruled out.", "These further numbers aren't settled. A state at a charge of +2 isn't counted, since some of the charge is in a band. If it is counted, then by HSE06's own states, at +3 and +2, (+3/+2) lies 0.47 eV inside the conduction band. The energy of so spread an electron depends on the cell. At its one k-point, the perfect crystal's lowest empty level lies 1.30 eV above the conduction-band bottom, and the electron gains up to 0.12 eV by exchange with itself.", "A shallow level's depth isn't the hybrid's own, since the model takes the mass and permittivity that the study in r²SCAN used."], "on DD-RSH-CAM": ["Our DFT code then relaxed the perfect cell and two of the defect's structures in DD-RSH-CAM, on the same lattice. The perfect cell's atoms hardly moved. The valence-band top and the gap of 0.68 eV are DD-RSH-CAM's by our DFT code for the crystal's own cell, whose atoms were relaxed likewise, but on a k-mesh and with its symmetry kept. That hardly changed the gap. DD-RSH-CAM's share of exact exchange falls from 100% at short range to 14% at long range, which is the inverse of the crystal's electronic permittivity, and is half way between at 0.4 Å.", "At each structure's end our DFT code searched for a lower electronic state, with the net spin free. The atoms were held in that search, so it can miss a state that is lower only once they have moved. For the states that count it found none more than 0.03 eV lower.", "With r²SCAN, VASP also relaxed the states that are stable or nearly so in a larger supercell, of 140 atoms whose images lie 13.6 Å apart, and corrected them likewise. That changed their energies by −0.11 eV at +3. In that cell they and the perfect crystal were last relaxed with four k-points in place of one, which by itself changed their energies by up to 0.02 eV. DD-RSH-CAM wasn't run in that cell, and its energies at those charges are given the same changes. Any other charge takes the change of the nearest one that was repeated.", "As the Fermi level rises through the gap, the defect's charge goes from +3 to +2, then +1, then 0. (+3/+2) is shallow: no deeper state of its electron was found, and a hydrogen-like model with a calculated band mass of 0.062 free-electron masses binds it by roughly 0.048 eV. (+2/+1) is shallow: no deeper state of its electron was found, and a hydrogen-like model with a calculated band mass of 0.062 free-electron masses binds it by roughly 0.021 eV. (+1/0) is shallow: no supercell had that charge, and a hydrogen-like model with a calculated band mass of 0.062 free-electron masses binds it by under 0.01 eV. No negative state was found to be stable in the gap.", "Counting from the valence-band top, the study from r²SCAN's energies, in HSE06's gap of 0.7 eV, has (+3/+2) shallow, about 0.048 eV from the conduction-band bottom by a hydrogen-like model; (+2/+1) shallow, about 0.021 eV from the conduction-band bottom by a hydrogen-like model; (+1/0) shallow, under 0.01 eV from the conduction-band bottom by a hydrogen-like model.", "At a charge of +3, it has 4 N at 1.85 to 1.88 Å, where In had 4 N at 2.16 Å.", "In DD-RSH-CAM some of the charge is in a band at a charge of +2, so that state is left out.", "The defect's own relaxation in DD-RSH-CAM gained 0.04 eV at +3.", "Where Mo has a partly filled d or f shell, its levels are less sure, since its starting structures and spins come from semilocal functionals, and a hybrid too can misplace such a shell. No run was made at a charge of 0, so a deeper state there isn't ruled out. No run was made at a negative charge, since the search stops where PBEsol shows no level of the defect's own for more electrons, so such a state isn't ruled out.", "These further numbers aren't settled. A state at a charge of +2 isn't counted, since some of the charge is in a band. If it is counted, then by DD-RSH-CAM's own states, at +3 and +2, (+3/+2) lies 0.51 eV inside the conduction band. The energy of so spread an electron depends on the cell. At its one k-point, the perfect crystal's lowest empty level lies 1.47 eV above the conduction-band bottom, and the electron gains up to 0.24 eV by exchange with itself.", "A shallow level's depth isn't the hybrid's own, since the model takes the mass and permittivity that the study in r²SCAN used."]}, "run_times": ["HSE06 single point, with a search for lower states, in our DFT code (72 atoms): 283 s on 8 vCPUs (AMD EPYC).", "HSE06 relaxation, with a search for lower states, in our DFT code, 3 runs (72 atoms): 118 to 1,683 s each on 8 vCPUs (AMD EPYC, Intel Xeon).", "HSE06 band edges of the host in our DFT code (4 atoms): 7 s on 16 vCPUs (AMD EPYC).", "HSE06 relaxation of the host's own cell in our DFT code (4 atoms): 11 s on 8 vCPUs (AMD EPYC).", "DD-RSH-CAM single point, with a search for lower states, in our DFT code (72 atoms): 389 s on 8 vCPUs (AMD EPYC).", "DD-RSH-CAM relaxation, with a search for lower states, in our DFT code, 3 runs (72 atoms): 257 to 2,215 s each on 8 vCPUs (AMD EPYC, Intel Xeon).", "DD-RSH-CAM band edges of the host in our DFT code, 2 runs (4 atoms): 10 to 19 s each on 16 vCPUs (AMD EPYC, Intel Xeon).", "DD-RSH-CAM relaxation of the host's own cell in our DFT code (4 atoms): 12 s on 8 vCPUs (AMD EPYC).", "HSE06 single point of a reference in our DFT code, 2 runs (1 atoms): 24 to 58 s each on 8 vCPUs (AMD EPYC, Intel Xeon).", "r²SCAN single point, with a search for lower states, in our DFT code, 2 runs (72 atoms): 39 to 54 s each on 8 vCPUs (AMD EPYC).", "r²SCAN single point of a reference in our DFT code, 2 runs (1 atoms): 5 to 13 s each on 8 vCPUs (AMD EPYC, Intel Xeon)."]}